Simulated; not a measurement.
{"formula": "V4Cr3Pt", "space_group": "P4/mmm", "property": "magnetocrystalline anisotropy and orbital moments", "method": {"name": "r²SCAN with spin–orbit coupling, in the projected form, by second variation, summed by tetrahedra, without the spins' canting", "program": "dft", "known_error": "On 20 ferromagnetic metals in our tests, given their measured structures and orders, it had the measured easy direction for 16 and the anisotropy constant within a factor of two for 10, but another order can reverse its sign. r²SCAN has no unique form for spins that can tilt. On 60 random magnets with small cells, in the DFT code but with smearing, older PAW data and coarser k-meshes, the spin–orbit part in its multicollinear form, which we trust less, differed from the projected form's by a median of 21%, and had the other sign for 6."}, "notes": ["With so heavy an element, second variation can be a third off a self-consistent result.", "The anisotropy is for 0 K, and includes the dipolar energy. We haven't tested the orbital moments against measurements.", "The remaining notes are on the crystal's structure and ground state.", "r²SCAN puts the magnetic metals Cr, Fe and Co too low in energy beside many of their compounds, so one that has been made can seem unstable, most of all where that element is among its competing phases.", "r²SCAN can give a metal moments that are too large, or that the real one lacks, and can choose the wrong order."], "structure": {"cell": {"a": 4.21, "c": 5.973}, "sites": [["V", "4i", 0, 0.5, 0.239], ["Cr", "1a", 0, 0, 0], ["Cr", "1b", 0, 0, 0.5], ["Cr", "1c", 0.5, 0.5, 0], ["Pt", "1d", 0.5, 0.5, 0.5]], "relaxed_in": "r²SCAN", "starting_structure": "a calculated one from the Alexandria database"}, "values": {"anisotropy_constant_MJ_per_m3": -0.62, "anisotropy_energy_meV_per_magnetic_atom": -0.058, "easy_plane_at_right_angles_to": "c", "direction_is_clear_of_the_k_point_error": true, "orbital_moments_μB": {"spins along c": {"V": -0.013, "Cr1": -0.004, "Cr2": 0.015, "Cr3": -0.004}, "spins along a": {"V": -0.012, "Cr1": -0.005, "Cr2": -0.005, "Cr3": 0.004}}}, "ground_state": {"method": "r²SCAN", "program": "dft", "energy_above_hull_meV_per_atom": 85, "magnetic_order": "ferrimagnetic"}, "notes_on_the_results": {"notes": ["In the calculated order, spins are opposed in all of the Cr1–V pairs at 2.54 Å and in all of the Cr3–V pairs at 2.54 Å. An element's sites are numbered as they come in the structure. The real crystal's pattern can be another.", "Spin–orbit coupling is added to the collinear state by second variation. In r²SCAN the spin moments within atomic spheres are V 1.27, Cr1 −1.75, Cr2 −1.98, Cr3 −1.58 μB. The magnetic atoms are taken to be those of V, Cr1, Cr2 and Cr3.", "The spins lie in the plane at right angles to c. Along c they cost 0.058 meV per magnetic atom more, so K = −0.62 MJ/m³, to within about 0.06 from the k-points and how they are summed.", "In meV per magnetic atom, the energy along a less that along c is made of −0.071 from spin–orbit coupling in second variation with smearing, +0.012 from removing the smearing and +0.001 from the dipolar fields between the atoms (without a sample's shape). Half the change in each element's spin–orbit energy is V −0.005, Cr +0.001, Pt −0.057. That splits what two elements cause together equally between them, and would add up to the first part if second order were exact.", "Orbital moments are means over a site's atoms, projected on orthogonalised (Löwdin) atomic orbitals, in second variation, and positive where parallel to the atom's spin.", "The dipolar part is summed over the spin density of the run without spin–orbit coupling. It leaves out each atom's field on itself, taking an atom to be all the points that lie nearest to it.", "In its projected form, r²SCAN sees the spin density only along the direction that is being tested, so a tilt of the spins away from that direction has no exchange field. Symmetry lets the spins cant when they lie along some of these directions. The projected form leaves out the energy of that canting, which can exceed the whole anisotropy, and reverse its sign.", "The finest k-mesh has 15,309 points. The directions' energies are summed on it by tetrahedra, which have no smearing but converge more slowly with the k-mesh. The density, the spin and orbital moments and the elements' shares have a Gaussian smearing of 0.1 eV. The PAW data and the cutoff, of 627 eV, are the defaults of the DFT code."]}, "run_times": {"this_property": ["r²SCAN single point (8 atoms, 567 k-points, spin-polarised): 31 s on 4 vCPUs (Intel Xeon).", "NumPy and SciPy, dipolar sum over the spin density: 4 s on 4 vCPUs (Intel Xeon).", "r²SCAN single point with force-theorem magnetic anisotropy, continued from the converged state, 2 runs (8 atoms, 567 k-points, spin-polarised): 4.7 min (4,536-point k-mesh for the non-self-consistent bands) and 9.8 min (15,309-point k-mesh for the non-self-consistent bands) on 4 vCPUs (Intel Xeon).", "Together these used 61 vCPU-minutes."]}}